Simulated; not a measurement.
{"material": "amorphous Zn₆₅Sn₂₂Al₁₃ oxide", "family": "amorphous oxide semiconductors", "design": {"base": "Zn", "second": "Al", "second_percent": 13, "third": "Sn", "third_percent": 22, "fourth": null, "fourth_percent": 0}, "nominal_atomic_percent": {"Al": 5.69, "O": 56.24, "Sn": 9.63, "Zn": 28.45}, "method": "One cell of this glass, which learned potentials quenched from the melt and DFT then relaxed. One cell's values scatter about the glass's. Springs kept the hot anions from pairing. So fast a quench leaves more disorder than a real glass has, and the composition may really crystallise or unmix. VASP then calculated the cells in r²SCAN+rVV10 at one k-point, without spin. A cell counts as relaxed if no force is over 0.15 eV/Å. A learned potential proposes how the ions follow a strain or a field, and directions in which it slides are pinned. That can leave one cell's modulus a fifth too high. The moduli are Voigt's averages, an upper bound. Neighbours are counted within 1.32 times the cation's usual distance to its three nearest anions, and their means are over the cations. The mean bond length averages each kind of bond's median. The formation energy is from the elements' crystals and molecules, whose runs had their own cutoff and k-meshes, with no correction. The electrons' responses are plain r²SCAN's. ε∞ is from our DFT code, by perturbation theory on a 3×3×3 mesh, with the cells as VASP had relaxed them. The ions' part of κ is VASP's, with Born charges from a finite field at one k-point. The spectrum is VASP's, of independent electrons on a 3×3×3 mesh, with the empty bands raised by HSE06's shift. Tauc's line is fitted where α is 30,000 to 200,000 per cm, and no gap is given where it ends well below the cells' lowest transitions. The index is at 633 nm, from our DFT code's ε∞, with that spectrum's dispersion.", "check_against_measurements": {"summary": "Against measurements on dense films and bulk glasses of oxides and oxynitrides, this method's mean error, and its root-mean-square error in a change, were: density 1% low and 5% (45 cases); Young's modulus 18% low and 21% (29 cases); index 1% high and 3% (34 cases); dielectric constant κ 3% low and 37% (76 cases); Tauc gap 13% low and 23% (31 cases, and 1 with no value). Over amorphous materials of all sorts, they were 1% high and 2% for 50 bond lengths, and 1% high and 13% for 53 coordination numbers. No formation energy or thermal conductivity was compared. Those cases had ε∞ from VASP's finite field at one k-point, so the index and κ with our DFT code's ε∞ haven't been compared with measurements.", "properties": {"density": {"bar": "met", "least_change_taken_as_resolved": "12%"}, "Young's modulus": {"bar": "missed, with an error in a change of 21% (23% among films), against a bar of 11% and 64% for predicting no change", "least_change_taken_as_resolved": "26%"}, "refractive index": {"bar": "missed, with an error in a change of 4.1% among films, against a bar of 3.5% and 19% for predicting no change", "least_change_taken_as_resolved": "7%"}, "dielectric constant κ": {"bar": "missed, with an error in a change of 37% (45% among films), against a bar of 15% and 90% for predicting no change", "least_change_taken_as_resolved": "57%"}, "mean bond length": {"bar": "missed, with an error in a change of 2.7% among films, against a bar of 2% and 22% for predicting no change", "least_change_taken_as_resolved": "4%"}, "mean coordination number": {"bar": "missed, with an error in a change of 13% (15% among films), against a bar of 10% and 69% for predicting no change", "least_change_taken_as_resolved": "17%"}}}, "atoms_in_the_cell": {"Al": 6, "O": 55, "Sn": 9, "Zn": 28}, "density_g_per_cm3": 5.418, "youngs_modulus_gpa": 96.491, "mean_coordination": 4.605, "mean_bond_length_angstrom": 1.987, "formation_energy_ev_per_atom": -1.847, "static_dielectric_constant": 13.406, "refractive_index": 2.012, "bulk_modulus_gpa": 96.316, "shear_modulus_gpa": 36.192, "electronic_dielectric_constant": 3.873, "hse06_gap_between_levels_at_gamma_ev": 2.537, "failures": [], "structure_from_the_learned_potential": {"cubic_cell_side_angstrom": 10.623, "positions_angstrom": {"Al": [[0.595, 8.753, 1.044], [9.211, 6.566, 7.408], [3.012, 6.302, 9.512], [10.497, 5.534, 9.51], [4.477, 1.44, 10.57], [10.216, 3.1, 7.572]], "O": [[9.112, 6.58, 9.181], [4.114, 5.832, 0.396], [8.392, 9.473, 1.713], [2.052, 4.768, 2.307], [0.005, 9.888, 10.492], [5.277, 8.627, 1.498], [7.03, 8.781, 9.89], [4.562, 2.942, 3.274], [7.132, 6.465, 0.729], [5.034, 5.624, 3.13], [3.061, 6.551, 7.632], [1.349, 6.248, 10.098], [4.749, 9.272, 7.519], [8.901, 1.606, 10.571], [10.255, 4.154, 3.727], [0.394, 1.994, 1.527], [2.749, 2.763, 6.765], [0.588, 2.248, 8.812], [8.521, 2.803, 7.846], [4.294, 1.533, 8.854], [6.746, 3.731, 9.356], [0.066, 2.219, 6.131], [9.839, 4.506, 0.198], [4.544, 3.109, 0.607], [6.212, 0.725, 2.932], [3.174, 4.392, 8.969], [2.709, 7.921, 4.928], [5.81, 1.462, 5.502], [8.261, 9.995, 4.889], [1.963, 0.164, 7.907], [5.345, 4.425, 6.487], [10.107, 7.392, 1.285], [10.407, 8.078, 4.269], [1.998, 8.029, 1.88], [8.0, 6.523, 3.781], [10.537, 4.829, 7.881], [3.546, 8.085, 9.872], [7.459, 3.912, 1.743], [1.75, 2.047, 4.05], [0.492, 10.036, 2.338], [8.204, 5.48, 6.421], [3.618, 0.313, 5.662], [3.191, 0.523, 0.667], [6.822, 0.508, 7.986], [7.581, 3.197, 4.678], [8.977, 1.522, 3.056], [2.551, 5.252, 5.274], [9.459, 10.142, 7.686], [5.578, 6.265, 8.885], [0.774, 10.211, 5.295], [6.203, 1.094, 0.249], [0.027, 7.481, 6.887], [8.136, 7.995, 6.842], [3.083, 10.232, 3.169], [5.296, 7.457, 5.514]], "Sn": [[3.431, 4.591, 6.983], [5.547, 7.484, 10.505], [7.424, 1.798, 9.272], [9.617, 0.431, 1.421], [1.526, 9.043, 3.78], [7.498, 1.131, 4.485], [9.737, 9.154, 5.982], [3.951, 4.449, 1.96], [1.841, 1.147, 5.989]], "Zn": [[10.614, 2.768, 10.488], [2.525, 2.204, 8.669], [8.728, 4.804, 4.675], [4.146, 9.101, 5.655], [5.065, 0.701, 7.181], [7.138, 4.146, 7.335], [4.994, 4.404, 9.691], [3.996, 6.494, 4.431], [9.002, 7.993, 2.942], [3.52, 9.323, 1.401], [7.151, 7.118, 5.409], [4.428, 0.945, 3.943], [6.851, 5.707, 2.493], [8.546, 7.817, 0.054], [1.598, 4.042, 4.066], [6.251, 2.429, 1.924], [7.855, 4.831, 10.554], [0.239, 0.099, 8.771], [3.223, 9.561, 8.652], [10.373, 2.174, 4.223], [5.05, 7.349, 7.456], [9.329, 3.548, 2.134], [6.561, 10.052, 1.392], [2.025, 1.114, 2.223], [1.646, 6.87, 6.241], [5.619, 3.396, 4.87], [7.636, 9.409, 8.167], [1.114, 6.178, 1.456]]}}, "structure_relaxed_by_dft": {"cubic_cell_side_angstrom": 10.65, "positions_angstrom": {"Al": [[0.581, 8.776, 1.055], [9.221, 6.595, 7.428], [3.01, 6.315, 9.538], [10.515, 5.55, 9.539], [4.501, 1.45, 10.594], [10.253, 3.103, 7.598]], "O": [[9.134, 6.601, 9.204], [4.13, 5.839, 0.38], [8.416, 9.504, 1.709], [2.062, 4.773, 2.303], [0.008, 9.918, 10.526], [5.291, 8.649, 1.489], [7.042, 8.796, 9.911], [4.578, 2.956, 3.272], [7.142, 6.48, 0.728], [5.033, 5.655, 3.12], [3.07, 6.557, 7.657], [1.346, 6.252, 10.128], [4.76, 9.294, 7.54], [8.928, 1.607, 10.599], [10.285, 4.166, 3.738], [0.404, 1.992, 1.52], [2.763, 2.766, 6.788], [0.598, 2.253, 8.839], [8.557, 2.79, 7.87], [4.314, 1.55, 8.878], [6.77, 3.731, 9.374], [0.078, 2.224, 6.154], [9.857, 4.519, 0.203], [4.559, 3.119, 0.6], [6.236, 0.731, 2.943], [3.189, 4.399, 8.991], [2.702, 7.939, 4.941], [5.825, 1.464, 5.509], [8.316, 10.055, 4.897], [1.972, 0.163, 7.929], [5.359, 4.423, 6.507], [10.129, 7.408, 1.293], [10.427, 8.114, 4.281], [1.992, 8.057, 1.884], [8.021, 6.544, 3.794], [10.558, 4.831, 7.916], [3.556, 8.099, 9.89], [7.473, 3.927, 1.75], [1.753, 2.046, 4.059], [0.48, 10.057, 2.352], [8.226, 5.493, 6.444], [3.631, 0.309, 5.677], [3.219, 0.53, 0.672], [6.831, 0.508, 8.015], [7.6, 3.216, 4.72], [8.998, 1.546, 3.065], [2.556, 5.259, 5.292], [9.486, 10.164, 7.714], [5.605, 6.281, 8.904], [0.786, 10.235, 5.325], [6.225, 1.1, 0.25], [0.017, 7.494, 6.901], [8.154, 8.022, 6.846], [3.087, 10.259, 3.177], [5.299, 7.47, 5.526]], "Sn": [[3.44, 4.6, 7.0], [5.562, 7.501, 10.526], [7.451, 1.797, 9.297], [9.647, 0.443, 1.436], [1.525, 9.076, 3.794], [7.519, 1.15, 4.497], [9.766, 9.183, 6.002], [3.966, 4.464, 1.951], [1.856, 1.15, 6.005]], "Zn": [[10.63, 2.777, 10.511], [2.536, 2.211, 8.696], [8.762, 4.825, 4.694], [4.141, 9.115, 5.679], [5.072, 0.71, 7.194], [7.168, 4.129, 7.335], [5.019, 4.413, 9.699], [3.994, 6.512, 4.435], [9.015, 8.027, 2.956], [3.528, 9.339, 1.41], [7.157, 7.12, 5.428], [4.438, 0.945, 3.948], [6.867, 5.731, 2.504], [8.566, 7.839, 0.058], [1.607, 4.051, 4.069], [6.268, 2.439, 1.923], [7.864, 4.843, 10.584], [0.243, 0.101, 8.804], [3.23, 9.579, 8.671], [10.401, 2.179, 4.242], [5.072, 7.371, 7.477], [9.355, 3.576, 2.138], [6.58, 10.076, 1.398], [2.044, 1.127, 2.219], [1.652, 6.89, 6.271], [5.624, 3.405, 4.882], [7.645, 9.428, 8.183], [1.116, 6.19, 1.468]]}}, "run_times": ["r²SCAN response to a field in our DFT code, 4 runs (98 to 103 atoms): 26 to 33 s each on one H100."]}